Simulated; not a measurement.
{"formula": "KSrAsCl6", "space_group": "P312", "property": "refractive index and optical absorption", "method": {"name": "r²SCAN+rVV10 by independent particles, moved to HSE06's gap, without excitons, local fields, phonons or spin–orbit coupling", "program": "dft", "known_error": "In our tests on 54 crystals with direct gaps over 1.2 eV, it missed the refractive index measured below the gap by 3% on average, while Abbe numbers were about a quarter too high, and absorption near the edge was often only half the measured."}, "notes": ["The onsets rest on HSE06's gap, which is too narrow in such halides, and leave out excitons, which lower a real edge and so take back part of that error. In our tests on five, that gap lay from 1.5 eV under the measured edge of absorption to 0.3 above it.", "Coordinates of k are in the reciprocal axes of the conventional cell.", "The remaining notes are on the crystal's structure and ground state.", "The gap of a halide in r²SCAN+rVV10 is typically 25 to 35% too narrow, by our tests."], "caution": "Some of these results are doubtful; see the notes after them.", "structure": {"cell": {"a": 7.049, "c": 6.383}, "sites": [["K", "1a", 0, 0, 0], ["Sr", "1d", "1/3", "2/3", 0.5], ["As", "1f", "2/3", "1/3", 0.5], ["Cl", "6l", 0.3834, 0.0393, 0.7298]], "relaxed_in": "r²SCAN+rVV10", "starting_structure": "a calculated one from the Alexandria database"}, "values": {"refractive_index_at_long_wavelengths": 1.84, "electronic_permittivity": 3.39, "refractive_index_at_589_nm": 1.9, "refractive_index_at_589_nm_by_polarisation": {"across c": 1.91, "along c": 1.89}, "birefringence_at_long_wavelengths": 0.021, "birefringence_at_589_nm": 0.024, "abbe_number": 19, "onset_of_direct_absorption_at_1_per_μm_eV": 4.53, "onset_above_band_gap_eV": 0.08, "onset_of_direct_absorption_at_10_per_μm_eV": 4.59, "direct_absorption_at_589_nm_per_μm": 0, "efficiency_of_an_ideal_solar_cell_0.5_μm_thick_by_direct_absorption_percent": 0.0}, "ground_state": {"method": "r²SCAN+rVV10", "program": "dft", "energy_above_hull_meV_per_atom": 85, "magnetic_order": "none"}, "notes_on_the_results": {"notes": ["Every transition is moved up by 0.66 eV, which makes the least direct gap 4.53 eV, as in HSE06. The band gap in HSE06 is 4.46 eV, and without phonons nothing is absorbed between the two.", "The transition across r²SCAN+rVV10's least direct gap, at a point near k = (0.33, 0.33, 0.24), is allowed: its Kane energy 2|p|²/m is 1.46 eV, as a mean over polarisations (2.2 across c and 0.00 along c).", "The polarisations' onsets lie close together: their spread, from where one reaches 1 per μm to where all do, is 0.04 eV.", "Up to 12 eV, the mean ε₂, smoothed by 0.1 eV, has peaks of 7.5 at 4.9 eV, 9.4 at 6.6 eV and 2.6 at 8.7 eV.", "Spin–orbit coupling, which is left out, narrows the least direct gap by 0.11 eV, and may move the onsets by as much."]}, "run_times": {"this_property": ["HSE06 single point with band energies (9 atoms, 3×3×3 k-mesh, bands at 5 k-points): 23 s on 16 vCPUs (Intel Xeon).", "r²SCAN+rVV10 single point with independent-particle optics (9 atoms, 80 k-points, 92 bands, k·p interpolation between the k-points): 71 s on 4 vCPUs (Intel Xeon).", "r²SCAN+rVV10 single point with independent-particle optics (9 atoms, 80 k-points, 1 k-point for the optics, 29 empty bands): 49 s on 4 vCPUs (Intel Xeon).", "Together these used 14 vCPU-minutes."]}}